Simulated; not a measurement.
{"formula": "SrCuCr2O8", "space_group": "P-1", "property": "effective masses", "method": {"name": "r²SCAN without spin–orbit coupling or phonons, as the bare bands' conductivity masses, averaged over each edge's carriers at 300 K", "program": "The DFT code and BoltzTraP2 26.3.1"}, "notes": ["A carrier's mass is the harmonic mean over directions.", "The distance to the next band is the least at one k-point, among the states within 0.1 eV of the edge.", "A density-of-states mass is that of one band with both spins which would hold as many carriers.", "The moments are held in their order, which a real crystal may have lost at 300 K. Another order, even of nearly the same energy, can halve or double a heavy mass.", "Values are capped at 50 mₑ. A heavier mass is only rough, and the interpolation's noise can make it far too light.", "Coordinates of k are in the reciprocal axes of the conventional cell.", "The remaining notes are on the crystal's structure and ground state.", "r²SCAN can choose the wrong magnetic order, or give one to a crystal that really has none."], "caution": "Some of these results are doubtful; see the notes after them.", "values": {"electron_mass_mₑ": 12, "electron_masses_by_direction_mₑ": {"at 2° from b": 4.7, "at 7° from the normal to the bc plane": 41, "normal to the ab plane": "over 50"}, "electron_density_of_states_mass_mₑ": 11, "effective_density_of_conduction_states_at_300_K_per_cm3": 9.2e+20, "conduction_bottom_at": "near k = (−0.19, 0.08, 0.16)", "distance_to_the_next_conduction_band_of_its_spin_eV": 0.95, "distance_to_the_conduction_bottom_of_the_other_spin_eV": 0.97, "hole_mass_mₑ": 4.8, "hole_masses_by_direction_mₑ": {"at 10° from the normal to the bc plane": 1.9, "at 10° from b": 10, "at 6° from the normal to the ab plane": "over 50"}, "hole_density_of_states_mass_mₑ": 4.3, "effective_density_of_valence_states_at_300_K_per_cm3": 2.3e+20, "valence_top_at": "zone-boundary point k = (0.5, 0, 0)", "distance_to_the_next_valence_band_of_its_spin_eV": 0.82, "distance_to_the_valence_top_of_the_other_spin_eV": 0.37}, "structure": {"cell": {"a": 4.864, "b": 4.884, "c": 7.579, "alpha": 71.27, "beta": 87.77, "gamma": 62.12}, "sites": [["Sr", "1a", 0, 0, 0], ["Cu", "1f", 0.5, 0, 0.5], ["Cr", "2i", 0.2613, 0.4904, 0.7384], ["O", "2i", 0.0738, 0.4805, 0.3124], ["O", "2i", 0.2428, 0.8586, 0.6689], ["O", "2i", 0.3343, 0.3432, 0.9685], ["O", "2i", 0.4549, 0.7819, 0.3385]], "relaxed_in": "r²SCAN", "starting_structure": "a calculated one from the Alexandria database"}, "ground_state": {"method": "r²SCAN", "program": "dft", "energy_above_hull_meV_per_atom": 61, "magnetic_order": "ferromagnetic", "kind_of_order_is_decided_in_this_method": false}, "notes_on_the_results": {"notes": ["Electrons, whose edge lies at a point near k = (−0.19, 0.08, 0.16): 4.73 mₑ at 2° from b, 41.0 at 7° from the normal to the bc plane and 160 normal to the ab plane, with a harmonic mean of 12.4. Their density-of-states mass, that of one band with both spins which would hold as many carriers as all their valleys do, is 11.0 mₑ. At the edge's own wavevector, the next band of its spin lies 1.29 eV higher. Among the states within 0.1 eV of the edge, that vertical distance falls to about 0.95 eV. The other spin's edge lies about 0.97 eV higher.", "Holes, whose edge lies at the zone-boundary point k = (0.5, 0, 0): 1.93 mₑ at 10° from the normal to the bc plane, 9.96 at 10° from b and 71 at 6° from the normal to the ab plane, with a harmonic mean of 4.75. Their density-of-states mass, that of one band with both spins which would hold as many carriers as all their valleys do, is 4.35 mₑ. At the edge's own wavevector, the next band of its spin lies 1.04 eV lower. Among the states within 0.1 eV of the edge, that vertical distance falls to about 0.82 eV. The other spin's edge lies about 0.37 eV lower.", "HSE06 puts the conduction bottom at zone-boundary point k = (0.5, 0, 0), so the electrons' masses may differ from these.", "The gap of these bands, 0.95 eV, is well under HSE06's, 3.16, but HSE06 can overstate the gaps of such compounds, so either may be the nearer.", "The remaining notes are on the crystal's structure and ground state.", "The crystal's relaxation began in space group R-3 with 12 atoms in the primitive cell, and didn't keep that symmetry.", "Without a U, the gap in r²SCAN of a compound with moments on an open d shell can be several times too narrow."], "on_the_method": {"known_error": "We have no test on magnets or on bands as narrow as its electrons' and holes', whose masses depend strongly on the functional, and whose real carriers often hop as small polarons."}}, "run_times": {"this_property": ["r²SCAN single point with band energies, 6 runs (12 atoms, 288 k-points, spin-polarised): from 16 s (bands at 1 k-point) to 26 s (bands at 320 k-points) on 16 vCPUs (AMD EPYC), summing to 2.2 min.", "BoltzTraP2, band interpolation and Boltzmann transport (12 atoms, 3 bands, 487 irreducible k-points): 12 s on 4 vCPUs (AMD EPYC).", "Together these used 37 vCPU-minutes."]}}